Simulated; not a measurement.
{"formula": "TmNi2P2", "space_group": "I4/mmm", "property": "optical response and colour of a metal", "method": {"name": "r²SCAN", "program": "our DFT code", "known_error": "In our tests on 21 metals, its reflectance near 633 nm missed the measured one by 4 percentage points in the median, but by 19 to 28 in copper, TiN and AuAl₂, and in an earlier test by 38 in VN."}, "notes": ["The spectrum is that of independent particles, without local fields or spin–orbit coupling. The free electrons' damping isn't calculated, but taken as 0.1 eV. The transitions between bands are smeared by 0.1 eV, and their lifetimes, which would smooth peaks and dips, are left out.", "A reflectance is a flat surface's at normal incidence, and the colour is that of its mirror reflection in daylight. They and ε are means over polarisations. The film is free-standing and has that mean ε, and the sunlight is AM1.5G. The sphere is far smaller than the wavelength, and a value for a range is a mean over photon energy.", "The 4f electrons of Tm are held in the core, so every transition from or to them is missing.", "The lowest plasmon is taken as the first energy at which ε₁ rises through zero with an ε₂ under 2, or under 5 if that zero is sharp. The strongest peak of energy loss can lie far higher. Over 8 eV ε₁ often grazes zero, so the plasmon can be many eV wide, and another zero could have counted. Its energy hasn't been tested against measurement.", "The remaining notes are on the crystal's structure and ground state.", "Tm is calculated as trivalent, with its 4f electrons held in the core, so their moment and levels are left out. Its PAW file is pslibrary's, regenerated with an added f projector that was set by agreement with VASP."], "values": {"unscreened_plasma_energy_of_free_electrons_eV": 4.28, "least_unscreened_plasma_energy_over_polarisations_eV": 4.07, "polarisation_of_plasmon_and_onset": "along c", "lowest_plasmon_eV": 19.03, "interband_onset_eV": null, "reflectance_percent": {"450 nm": 44, "550 nm": 43, "633 nm": 48, "650 nm": 50}, "permittivity_at_633_nm": {"ε1": 1.3, "ε2": 13}, "interband_ε2": {"0.5 eV": 12, "0.75 eV": 28, "1 eV": 28, "1.25 eV": 32, "1.5 eV": 19, "2 eV": 12, "3 eV": 13, "5 eV": 8.0}, "colour_CIELAB": {"L*": 72, "a*": 3, "b*": 0, "C*": 3}, "sunlight_absorbed_by_an_opaque_piece_percent": 48, "daylight_through_a_10_nm_film_percent": 34, "width_of_hyperbolic_range_eV": 0.0, "absorption_of_a_small_sphere_in_water_um2_per_um3": {"400 to 700 nm": 16, "700 to 1350 nm": 6.0}, "mean_interband_ε2_from_800_to_2500_nm": 26}, "structure": {"cell": {"a": 3.828, "c": 9.248}, "sites": [["Tm", "2a", 0, 0, 0], ["Ni", "4d", 0, 0.5, 0.25], ["P", "4e", 0, 0, 0.3773]], "relaxed_in": "r²SCAN", "starting_structure": "a calculated one from the Materials Project"}, "ground_state": {"method": "r²SCAN", "program": "our DFT code", "energy_above_hull_meV_per_atom": 0, "magnetic_order_without_4f_moments": "none"}, "notes_on_the_results": {"notes": ["The free electrons' plasma energy is 4.28 eV (4.1 across c and 4.7 along c). The plasmon is given for light polarised along c, where the crystal conducts best. That polarisation's ε₁ first rises through zero at 0.60 eV, but with an ε₂ of 32 that is too damped to count as a plasmon. The lowest zero that is sharp, or has little loss, is the plasmon at 19.03 eV.", "Up to 8 eV, the mean ε₂ of the transitions between bands has local peaks of 33 at 1.2 eV, 9.2 at 5.7 eV and 12 at 7.1 eV. For light polarised along c, the ε₂ of the transitions between bands is already over 1 at 0.3 eV, the lowest energy that is looked at, so no onset is given. A clear window, in which it stays under 1 just above the plasmon, is looked for only where the plasmon lies under 5 eV.", "At 633 nm, by axis, ε is 5.1 + 14i across c and −6.3 + 11i along c. Depending on the polarisation, it reflects 43% across c and 59% along c, a contrast of 16 points.", "The absorption of a small sphere of it in water has no strong, clear peak between 0.5 and 5 eV, but rises to 48 μm² per μm³ by 5 eV. The sphere's plasmon needs ε₁ near −3.5 and a small ε₂.", "From 7.03 eV to 8 eV, the highest that is looked at, ε₁ is negative for one polarisation and positive for another, and that is the widest of several such stretches. But to count as hyperbolic it has to be larger in size than ε₂ in both, and no such range is 0.05 eV wide. Within that stretch it comes nearest at 7.15 eV, where ε is 1.5 + 10i across c and −2.0 + 14i along c."]}, "run_times": {"this_property": ["Our DFT code, r²SCAN single point with independent-particle optics (5 atoms, 864 k-points, 37 empty bands): 3.6 min on 4 vCPUs (AMD EPYC)."]}}